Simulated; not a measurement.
{"formula": "C7H7NO5S", "space_group": "P-1", "property": "electric field gradients and quadrupole couplings", "method": {"name": "r²SCAN+rVV10", "program": "dft", "known_error": "In our tests on 74 crystals, 83 quadrupole couplings of various elements lay typically 10% from the measured ones, and within 25% four times in five, though small ones can be far off."}, "notes": ["The gradients are for atoms at rest. Vzz is the tensor's principal value of largest size. A coupling is the size of eQVzz/h, for the isotope's tabulated quadrupole moment Q (Stone, IAEA, INDC(NDS)-0833, 2021). A site's number counts its element's sites in the structure's order.", "Our tests had no ²H, and no ¹⁴N in a molecule. Where water or a CH₃, NH₃ or NH₄ group turns, a measured coupling is an average, and can be far smaller.", "The remaining notes are on the crystal's structure and ground state.", "In a crystal of molecules, the gap in r²SCAN+rVV10 was typically 35 to 45% narrower than by G₀W₀ in our tests."], "caution": "Some of these results are doubtful; see the notes after them.", "structure": {"cell": {"a": 6.391, "b": 8.002, "c": 9.17, "alpha": 77.97, "beta": 72.13, "gamma": 70.62}, "sites": [["C", "2i", 0.1616, 0.2588, 0.2287], ["C", "2i", 0.1861, 0.1333, 0.1366], ["C", "2i", 0.2022, 0.4225, 0.1675], ["C", "2i", 0.2565, 0.1771, 0.9781], ["C", "2i", 0.2692, 0.4617, 0.0079], ["C", "2i", 0.2991, 0.3389, 0.9113], ["C", "2i", 0.3172, 0.799, 0.5756], ["H", "2i", 0.1562, 0.0057, 0.1864], ["H", "2i", 0.1795, 0.5179, 0.2433], ["H", "2i", 0.2614, 0.9422, 0.543], ["H", "2i", 0.2975, 0.5903, 0.9596], ["H", "2i", 0.2895, 0.7684, 0.7004], ["H", "2i", 0.3509, 0.3669, 0.7872], ["H", "2i", 0.4967, 0.742, 0.5174], ["O", "2i", 0.1029, 0.2127, 0.3886], ["O", "2i", 0.1517, 0.7633, 0.3578], ["O", "2i", 0.2205, 0.5102, 0.562], ["O", "2i", 0.2491, 0.9036, 0.938], ["O", "2i", 0.3565, 0.0838, 0.7382], ["N", "2i", 0.2887, 0.046, 0.8776], ["S", "2i", 0.1579, 0.6988, 0.5147]], "relaxed_in": "r²SCAN+rVV10", "starting_structure": "a measured one from the Crystallography Open Database"}, "values": {"sites": {"C1": {"Vzz_1e21_V_per_m2": -3.65, "asymmetry": 0.78}, "C2": {"Vzz_1e21_V_per_m2": 3.03, "asymmetry": 0.29}, "C3": {"Vzz_1e21_V_per_m2": 3.43, "asymmetry": 0.23}, "C4": {"Vzz_1e21_V_per_m2": -2.99, "asymmetry": 0.71}, "C5": {"Vzz_1e21_V_per_m2": 3.08, "asymmetry": 0.1}, "C6": {"Vzz_1e21_V_per_m2": 3.35, "asymmetry": 0.3}, "C7": {"Vzz_1e21_V_per_m2": 2.65, "asymmetry": 0.13}, "H1": {"Vzz_1e21_V_per_m2": 2.76, "asymmetry": 0.04, "isotope": "2H", "quadrupole_coupling_size_MHz": 0.19, "highest_NQR_line_MHz": 0.145}, "H2": {"Vzz_1e21_V_per_m2": 2.75, "asymmetry": 0.05, "isotope": "2H", "quadrupole_coupling_size_MHz": 0.19, "highest_NQR_line_MHz": 0.145}, "H3": {"Vzz_1e21_V_per_m2": 2.76, "asymmetry": 0.04, "isotope": "2H", "quadrupole_coupling_size_MHz": 0.191, "highest_NQR_line_MHz": 0.145}, "H4": {"Vzz_1e21_V_per_m2": 2.83, "asymmetry": 0.06, "isotope": "2H", "quadrupole_coupling_size_MHz": 0.195, "highest_NQR_line_MHz": 0.149}, "H5": {"Vzz_1e21_V_per_m2": 2.76, "asymmetry": 0.04, "isotope": "2H", "quadrupole_coupling_size_MHz": 0.191, "highest_NQR_line_MHz": 0.145}, "H6": {"Vzz_1e21_V_per_m2": 2.84, "asymmetry": 0.05, "isotope": "2H", "quadrupole_coupling_size_MHz": 0.196, "highest_NQR_line_MHz": 0.15}, "H7": {"Vzz_1e21_V_per_m2": 2.69, "asymmetry": 0.05, "isotope": "2H", "quadrupole_coupling_size_MHz": 0.186, "highest_NQR_line_MHz": 0.142}, "O1": {"Vzz_1e21_V_per_m2": 16.8, "asymmetry": 0.98, "isotope": "17O", "quadrupole_coupling_size_MHz": 10.4, "highest_NQR_line_MHz": 2.76}, "O2": {"Vzz_1e21_V_per_m2": 11.7, "asymmetry": 0.17, "isotope": "17O", "quadrupole_coupling_size_MHz": 7.25, "highest_NQR_line_MHz": 2.16}, "O3": {"Vzz_1e21_V_per_m2": 11.3, "asymmetry": 0.21, "isotope": "17O", "quadrupole_coupling_size_MHz": 6.98, "highest_NQR_line_MHz": 2.08}, "O4": {"Vzz_1e21_V_per_m2": -21.9, "asymmetry": 0.7, "isotope": "17O", "quadrupole_coupling_size_MHz": 13.6, "highest_NQR_line_MHz": 3.77}, "O5": {"Vzz_1e21_V_per_m2": -22.5, "asymmetry": 0.63, "isotope": "17O", "quadrupole_coupling_size_MHz": 13.9, "highest_NQR_line_MHz": 3.92}, "N": {"Vzz_1e21_V_per_m2": -2.46, "asymmetry": 0.04, "Vzz_axis": "at 61° to its shortest bond (to O)", "isotope": "14N", "quadrupole_coupling_size_MHz": 1.21, "highest_NQR_line_MHz": 0.922}, "S": {"Vzz_1e21_V_per_m2": 8.92, "asymmetry": 0.22, "isotope": "33S", "quadrupole_coupling_size_MHz": 15.0, "highest_NQR_line_MHz": 7.54}}}, "ground_state": {"method": "r²SCAN+rVV10", "program": "dft", "energy_above_hull_meV_per_atom": 394, "magnetic_order": "none"}, "notes_on_the_results": {"notes": ["By Löwdin's projections, N's p orbital along the axis of Vzz holds 1.13 electrons, and the two across it 1.06 each on average. These counts move charge from anions to cations, so they compare only between sites with like neighbours, and to about 0.03 electron. In our tests an imbalance of under 0.2 electron followed the gradient poorly.", "Where the asymmetry is near 1, Vzz's sign and axis say little."]}, "run_times": {"this_property": ["r²SCAN+rVV10 single point with electric field gradients (42 atoms, 96 k-points): 20 s on 16 vCPUs (AMD EPYC).", "r²SCAN+rVV10 single point (42 atoms, 96 k-points): 31 s on 16 vCPUs (AMD EPYC).", "Together these used 14 vCPU-minutes."]}}